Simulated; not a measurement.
{"material": "P4/mmm CuAu(110) on P2₁/m V₂O₅(001)", "family": "metals on semiconductors and insulators", "design": {"substrate": "V2O5", "film": "CuAu", "fit": 1}, "method": "One abrupt interface between two stoichiometric slabs in vacuum, at 0 K, with the film strained to the substrate. Indices are on the axes of each space group's standard setting. Each crystal was relaxed beforehand in r²SCAN+rVV10 in VASP. The learned potential PET-MAD ranked its faces and endings, and with D3 chose the arrangement, and but for magnetic metals and some other magnets set the film's thinning and inner displacements and each slab's far face, which DFT holds as they are. r²SCAN+rVV10 in our DFT code (PAW, 480 eV, dipole correction) relaxed up to 6 Å on each side of the interface, and the same atoms of each slab alone, for up to three pairs of endings. The values are those of the pair with the highest work of separation less the cost of its two cuts, which is the potential's less what the bare slabs gain in DFT. Band edges are those of the unstrained bulk crystals in HSE06, plus any spin–orbit shift from r²SCAN in VASP, lined up by the atoms' potentials in each slab's middle, and followed to the interface along any field there.", "check_against_measurements": {"summary": "The barriers were compared with published measurements on 249 pairs, whatever face was measured and with a pair's two barriers related by its measured gap, and were 0.45 eV off for electrons and 0.53 for holes (root mean square), with the largest misses on wide gaps. Their differences between two substrates under one metal beat predicting none, though for electrons only narrowly without the gaps of over 5 eV, but those between two metals on one substrate didn't: they were 0.44 eV off against 0.38, though 70% of those measured at 0.2 eV or more had the right sign. The works were compared with those of 62 pairs, mostly from liquid drops on ceramics or glass and then raised by 28% (the median by which the solid metals' calculated surface energies exceed their liquids' measured surface tensions), and were 0.76 J/m² too high on average, most of all on nitrides, SiC and diamond, and their differences were worse than predicting none (1.04 against 0.54 J/m²). The dipole is unchecked. Where two metals' barriers were calculated to differ by 0.65 eV or more, the measured difference was typically a third of that, so a ranking of metals is the calculation's, and may not hold in real contacts. The 25 electron barriers that were calculated at 0.6 eV or less, with 1.5 eV or more for holes, were 0.5 eV too low on average. About a fifth of the library was added after this comparison: most of its magnets, ordered alloys and semimetals, every crystal of over 24 atoms, and those with Pr, Nd or a noble gas. Eleven electron barriers with those metals, seven of them Cr's, were then 0.77 eV off, or 0.43 without Cr on BN, which was 2.2 eV too low. Three more were stopped unfinished.", "properties": {"electron barrier": {"bar": "missed, with an error in a change of substrate of 0.63 eV, against a bar of 0.40 and 1.31 for predicting no change", "least_change_taken_as_resolved": "0.65 eV"}, "hole barrier": {"bar": "missed, with an error in a change of substrate of 0.80 eV, against a bar of 0.40 and 1.71 for predicting no change", "least_change_taken_as_resolved": "0.8 eV"}}, "failed": {"a barrier's change between two metals on one substrate": "an error of 0.44 eV, against a bar of 0.40 and 0.38 for predicting no change", "work of separation": "an error in a change of 1.04 J/m², against a bar of 0.45 and 0.54 for predicting no change"}}, "warnings": ["Nothing tests how far the two crystals would react in time, or whether this interface could be grown. Other faces, endings or oxygen contents can give very different values."], "caution": "Some of these results are doubtful; see the notes after them.", "substrate": {"formula": "V2O5", "space_group": "P2_1/m", "face": "(001)", "cells_in_the_ending": 1, "outer_planes_before_relaxing": "O, VO at 1.5 Å, O₂ at 2.2 Å, V at 2.8 Å", "on_the_relaxed_bare_face": "each element's outermost atom lies at a depth of 0.0 Å for O and 1.5 Å for V", "hse06_gap_eV": 2.83, "r2scan_rvv10_gap_without_spin_orbit_coupling_eV": 1.75, "spin_orbit_coupling_included": false, "bare_ionisation_energy_eV": 9.77, "bare_electron_affinity_eV": 6.94}, "film": {"formula": "CuAu", "space_group": "P4/mmm", "face": "(110)", "cells_in_the_ending": 1, "outer_planes_before_relaxing": "CuAu, CuAu at 2.0 Å", "on_the_relaxed_bare_face": "each element's outermost atom lies at a depth of 0.0 Å for Au and 0.1 Å for Cu", "note": "The lattice lengths are the unstrained crystal's, and the bare levels the strained film's.", "bare_work_function_eV": 4.91}, "fit": "3 cells of CuAu(110) on 2 of V₂O₅(001), with [001] along [010], in 44.4 Å² and 120 atoms; the film is strained by +3.6% and +1.6% in the plane and −3.3% along its normal", "values": {"electron_barrier_eV": 0.34, "hole_barrier_eV": 2.49, "work_of_separation_J_per_m2": 0.98, "shortest_distance_across_A": 1.91, "interface_dipole_eV": -2.37}, "standard_errors": {"electron_barrier_eV": 0.2, "hole_barrier_eV": 0.2, "interface_dipole_eV": 0.2}, "definitions": {"electron_barrier_eV": "The substrate's conduction edge less the Fermi level.", "hole_barrier_eV": "The Fermi level less the substrate's valence edge.", "work_of_separation_J_per_m2": "The energy to part the interface into two relaxed slabs, with the film still strained.", "shortest_distance_across_A": "The shortest distance between an atom of the substrate and one of the film.", "interface_dipole_eV": "How far joining raises the film's levels against the substrate's, from where a common vacuum level puts them.", "standard_errors": "Rough allowances for tied endings, a field in a slab, charge in r²SCAN's bands or a semimetal's gap on the k-mesh. They aren't statistical, and leave out the method's own error."}, "search": ["the learned potential PET-MAD, with D3's dispersion, relaxed 32 placings, and has a work of separation of 1.04 J/m² for this one", "V₂O₅ ends, before relaxing and in one cell of its face, in O, VO at 1.5 Å, O₂ at 2.2 Å, V at 2.8 Å", "CuAu ends, before relaxing and in one cell of its face, in CuAu, CuAu at 2.0 Å", "CuAu's (110) is (100) on the fcc-like axes that are often used for it"], "other_endings": [], "bonding": "shortest distance across 1.91 Å (Cu–O, the film's atom first); contacts within 1.17 times their covalent radii and 0.7 Å of both atoms' shortest: Cu–O 4.5 per nm² at 1.91–1.92 Å", "structure": {"cell_A": [[3.549, 0.0, 0.0], [0.0, 12.496, 0.0], [0.0, 0.0, 46.08]], "symbols": "O O V O O V O O V O O V O O O O V O O V O O V O O V O O O O V O O V O O V O O V O O O O V O O V O O V O O V O O O O V O O V O O V O O V O O O O V O O V O O V O O V O O Cu Au Cu Au Cu Au Cu Au Cu Au Cu Au Cu Au Cu Au Cu Au Cu Au Cu Au Cu Au Cu Au Cu Au Cu Au Cu Au Cu Au Cu Au", "substrate_atoms": 84, "positions_from_the_learned_potential_A": [[2.66, 1.88, 6.78], [2.66, 5.88, 8.17], [2.66, 1.48, 8.29], [0.89, 1.51, 8.9], [2.66, 3.38, 9.03], [2.66, 4.91, 9.59], [0.88, 5.21, 10.05], [2.66, 0.82, 10.53], [0.88, 1.13, 10.97], [0.89, 2.66, 11.5], [2.66, 4.53, 11.67], [0.88, 4.57, 12.28], [0.89, 0.15, 12.4], [2.66, 1.95, 13.78], [0.89, 4.15, 13.79], [2.66, 5.95, 15.16], [2.66, 1.55, 15.3], [0.89, 1.56, 15.9], [2.66, 3.43, 16.05], [2.66, 4.97, 16.59], [0.89, 5.29, 17.06], [2.66, 0.85, 17.5], [0.89, 1.16, 17.97], [0.89, 2.71, 18.5], [2.66, 4.58, 18.66], [0.89, 4.58, 19.26], [0.89, 0.19, 19.4], [2.66, 1.99, 20.77], [0.89, 4.18, 20.78], [2.66, 6.01, 22.16], [2.66, 1.64, 22.29], [0.89, 1.63, 22.93], [2.66, 3.5, 23.05], [2.66, 5.04, 23.56], [0.89, 5.33, 24.07], [2.66, 0.96, 24.59], [0.89, 1.29, 24.97], [0.89, 2.79, 25.56], [2.66, 4.69, 25.64], [0.89, 4.79, 26.17], [0.89, 0.26, 26.46], [0.89, 4.37, 27.77], [2.66, 8.13, 6.78], [2.66, 12.13, 8.17], [2.66, 7.73, 8.29], [0.89, 7.76, 8.9], [2.66, 9.63, 9.03], [2.66, 11.16, 9.59], [0.88, 11.46, 10.05], [2.66, 7.07, 10.53], [0.88, 7.38, 10.97], [0.89, 8.91, 11.5], [2.66, 10.78, 11.67], [0.88, 10.82, 12.28], [0.89, 6.4, 12.4], [2.66, 8.2, 13.78], [0.89, 10.4, 13.79], [2.66, 12.2, 15.16], [2.66, 7.8, 15.3], [0.89, 7.81, 15.9], [2.66, 9.67, 16.05], [2.66, 11.22, 16.59], [0.89, 11.54, 17.06], [2.66, 7.1, 17.5], [0.89, 7.41, 17.97], [0.89, 8.96, 18.5], [2.66, 10.83, 18.66], [0.89, 10.83, 19.26], [0.89, 6.44, 19.4], [2.66, 8.24, 20.77], [0.89, 10.43, 20.78], [2.66, 12.28, 22.2], [2.66, 7.88, 22.28], [0.89, 7.88, 22.89], [2.66, 9.75, 23.04], [2.66, 11.28, 23.58], [0.89, 11.58, 24.09], [2.66, 7.2, 24.52], [0.89, 7.55, 24.89], [0.89, 9.06, 25.44], [2.66, 10.92, 25.65], [0.88, 10.98, 26.19], [0.89, 6.57, 26.39], [0.88, 10.37, 27.72], [0.89, 3.21, 39.2], [2.67, 5.29, 39.3], [0.89, 5.3, 37.34], [2.67, 3.21, 37.29], [0.9, 3.21, 35.32], [2.67, 5.29, 35.33], [0.89, 5.3, 33.34], [2.67, 3.22, 33.36], [0.89, 3.22, 31.38], [2.67, 5.29, 31.38], [0.89, 5.32, 29.44], [2.67, 3.1, 29.46], [0.89, 11.54, 39.2], [2.67, 1.13, 39.3], [0.89, 1.13, 37.34], [2.67, 11.54, 37.29], [0.9, 11.54, 35.32], [2.67, 1.13, 35.33], [0.89, 1.12, 33.38], [2.67, 11.52, 33.36], [0.89, 11.51, 31.37], [2.67, 1.12, 31.44], [0.89, 1.12, 29.46], [2.67, 11.66, 29.45], [0.89, 7.38, 39.2], [2.67, 9.46, 39.3], [0.89, 9.46, 37.34], [2.67, 7.38, 37.29], [0.9, 7.38, 35.32], [2.67, 9.46, 35.33], [0.89, 9.44, 33.33], [2.67, 7.38, 33.34], [0.89, 7.38, 31.3], [2.67, 9.46, 31.34], [0.89, 9.42, 29.37], [2.67, 7.37, 29.37]], "relaxed_positions_A": [[2.66, 1.88, 6.78], [2.66, 5.88, 8.17], [2.66, 1.48, 8.29], [0.89, 1.51, 8.9], [2.66, 3.38, 9.03], [2.66, 4.91, 9.59], [0.88, 5.21, 10.05], [2.66, 0.82, 10.53], [0.88, 1.13, 10.97], [0.89, 2.66, 11.5], [2.66, 4.53, 11.67], [0.88, 4.57, 12.28], [0.89, 0.15, 12.4], [2.66, 1.95, 13.78], [0.89, 4.15, 13.79], [2.66, 5.95, 15.16], [2.66, 1.55, 15.3], [0.89, 1.56, 15.9], [2.66, 3.43, 16.05], [2.66, 4.97, 16.59], [0.89, 5.29, 17.06], [2.66, 0.85, 17.5], [0.89, 1.16, 17.97], [0.89, 2.71, 18.5], [2.66, 4.58, 18.66], [0.89, 4.58, 19.26], [0.89, 0.19, 19.4], [2.66, 1.99, 20.77], [0.89, 4.18, 20.78], [2.66, 6.01, 22.17], [2.66, 1.66, 22.3], [0.89, 1.62, 22.92], [2.66, 3.49, 23.04], [2.66, 5.04, 23.57], [0.89, 5.32, 24.09], [2.66, 0.93, 24.57], [0.89, 1.26, 24.98], [0.89, 2.78, 25.57], [2.66, 4.68, 25.66], [0.89, 4.72, 26.18], [0.89, 0.25, 26.46], [0.89, 4.34, 27.8], [2.66, 8.13, 6.78], [2.66, 12.13, 8.17], [2.66, 7.73, 8.29], [0.89, 7.76, 8.9], [2.66, 9.63, 9.03], [2.66, 11.16, 9.59], [0.88, 11.46, 10.05], [2.66, 7.07, 10.53], [0.88, 7.38, 10.97], [0.89, 8.91, 11.5], [2.66, 10.78, 11.67], [0.88, 10.82, 12.28], [0.89, 6.4, 12.4], [2.66, 8.2, 13.78], [0.89, 10.4, 13.79], [2.66, 12.2, 15.16], [2.66, 7.8, 15.3], [0.89, 7.81, 15.9], [2.66, 9.67, 16.05], [2.66, 11.22, 16.59], [0.89, 11.54, 17.06], [2.66, 7.1, 17.5], [0.89, 7.41, 17.97], [0.89, 8.96, 18.5], [2.66, 10.83, 18.66], [0.89, 10.83, 19.26], [0.89, 6.44, 19.4], [2.66, 8.24, 20.77], [0.89, 10.43, 20.78], [2.66, 12.27, 22.2], [2.66, 7.9, 22.29], [0.89, 7.87, 22.89], [2.66, 9.75, 23.05], [2.66, 11.29, 23.59], [0.89, 11.58, 24.12], [2.66, 7.17, 24.52], [0.89, 7.52, 24.93], [0.89, 9.04, 25.49], [2.66, 10.92, 25.67], [0.88, 10.95, 26.2], [0.89, 6.53, 26.4], [0.88, 10.41, 27.76], [0.89, 3.2, 39.18], [2.67, 5.28, 39.27], [0.89, 5.28, 37.32], [2.67, 3.2, 37.26], [0.89, 3.2, 35.3], [2.67, 5.28, 35.3], [0.89, 5.3, 33.31], [2.67, 3.2, 33.32], [0.89, 3.22, 31.34], [2.67, 5.27, 31.35], [0.89, 5.33, 29.44], [2.67, 3.06, 29.4], [0.89, 11.53, 39.18], [2.67, 1.11, 39.27], [0.89, 1.12, 37.32], [2.67, 11.53, 37.26], [0.89, 11.53, 35.3], [2.67, 1.12, 35.3], [0.89, 1.11, 33.35], [2.67, 11.52, 33.32], [0.89, 11.5, 31.35], [2.67, 1.12, 31.39], [0.89, 1.1, 29.4], [2.67, 11.64, 29.43], [0.89, 7.36, 39.18], [2.67, 9.44, 39.27], [0.89, 9.45, 37.32], [2.67, 7.36, 37.26], [0.89, 7.36, 35.3], [2.67, 9.45, 35.3], [0.89, 9.43, 33.3], [2.67, 7.37, 33.3], [0.89, 7.36, 31.26], [2.67, 9.45, 31.31], [0.89, 9.35, 29.36], [2.67, 7.35, 29.33]], "largest_force_eV_per_A": 0.059}, "notes_on_the_results": {"known_limit": "Against measurements of liquid metals on crystals with a gap, this method's works of separation did worse than predicting no change. They are those of ideal, clean faces, and can be many times the measured ones, above all on diamond, SiC and nitrides. ", "warnings": ["The Fermi level has reached r²SCAN's own conduction band, whose carriers hold it back, so the barriers are less sure. The edges are read just behind the relaxed atoms.", "The calculated cell of CuAu differs in shape from its measured one by over 5%, so the fit and the strains may not be the real crystal's."]}, "run_times": ["structure search with the learned potential PET-MAD and D3 (120 atoms): 355 s on 16 vCPUs (AMD EPYC).", "r²SCAN+rVV10 potentials and edges of a bulk crystal in our DFT code (14 atoms): 6 s on 16 vCPUs (AMD EPYC).", "HSE06 band edges of a bulk crystal in our DFT code (14 atoms): 11 s on 16 vCPUs (AMD EPYC).", "r²SCAN+rVV10 relaxation of a slab in our DFT code, 3 runs (36 to 120 atoms): 39 to 924 s each on 16 vCPUs (AMD EPYC, Intel Xeon).", "r²SCAN+rVV10 single point of a slab in our DFT code (120 atoms): 222 s on 60 vCPUs (AMD EPYC).", "r²SCAN+rVV10 single point of a slab in our DFT code, 2 runs (36 to 84 atoms): 51 to 83 s each on 16 vCPUs (AMD EPYC)."]}